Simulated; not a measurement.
{"series": "A molecule breaks one of a surface atom's bonds (the proton's relay: none; the surface: α-cristobalite SiO₂(101) with 4.9 single silanols per nm²; the site: 1; the bond: to *NH (a back bond); the atom's end groups: F(CH₃)₂; the atom's bonds to the solid: 1; the added atom: Si through NH)", "what_changes": "the etchant", "about": "These values are gathered from the members' own records, and the series may have further members that aren't given here. A pair of members is compared in the methods that have both. The methods disagree on it if two put it in opposite orders, each by more than any stated margin, and it's otherwise too close to tell if one is within that margin. Signs are counted likewise. A percentage is null where the mean size is within the margin. Agreement between methods doesn't show that they're right.", "quantities": [{"quantity": "the barrier from the lowest earlier minimum on the surface to the saddle, in eV", "methods_and_checks": ["Plane-wave PAW DFT on slabs in VASP 6.6.1, with no zero-point terms. A learned potential proposed the structures, r²SCAN+rVV10 converged them, and any other method is a single point on those. Where 17 saddles from the same search were set against experiments, mostly for small molecules on silicon and metals, r²SCAN+rVV10's energy from the gas was off by 0.38 eV on average (70% of their mean size), and too low in 16. Against seven measured activation energies of eliminations from silanes, halodisilanes and germanes in the gas, r²SCAN+rVV10 with zero-point terms was off by 0.18 eV on average (8%), and missed our mark on the changes between like reactions (0.28 eV off, or about 100% of their mean size). On those molecules ωB97M-V (7%) and CCSD(T) (5%) met our marks. The highest step of one atom's removal didn't predict the measured activation energies of eight whole etches of Si and SiO₂, and missed our mark. Three of those, all by halogens or their atoms, had a stage for which no path to a stable product was found, and the other five were off by 0.8 eV on average (about 80%). These checks, and any counts of repeated searches, are from calculations in our DFT code, another code. The quickest 26 of 28 steps that were searched afresh in both codes had the same sort of outcome, though in one a search found only a part of the path. Their r²SCAN+rVV10 barriers and other energies differed by a mean 0.018 eV (under 2%), and by at most 0.05 eV but for two reaction energies (0.13 and 0.28 eV), whose searches probably found different products. The other 2 weren't compared. RPBE has no dispersion term, so can put a state that dispersion binds, as it does a large adsorbed molecule, far too high. The methods' agreement is therefore also counted without it. A value “on a cluster” is a hybrid's on the slab, corrected to the named method on a cluster that is cut from it, and so isn't independent of that hybrid's."], "members": [{"member": "HCl", "note": "Its own record lists a doubt. Its path starts with one bond already parted, for which no saddle was located. In its adsorbed state a proton is shared or has passed to a base.", "r²SCAN+rVV10": 0.74, "CCSD(T) on a cluster": 0.73, "HSE06-D3(BJ)": 0.78, "rev-vdW-DF2": 0.7, "RPBE": 0.76, "ωB97M-V on a cluster": 0.72}, {"member": "HF", "r²SCAN+rVV10": 0.87, "HSE06-D3(BJ)": 0.95, "rev-vdW-DF2": 0.8, "RPBE": 0.96}, {"member": "H₂O", "r²SCAN+rVV10": 1.36, "HSE06-D3(BJ)": 1.45, "rev-vdW-DF2": 1.29, "RPBE": 1.45}], "agreement": {"margin": 0.03, "all methods but CCSD(T) on a cluster and RPBE and ωB97M-V on a cluster": {"on_each_member's_sign": {"agree": 3, "disagree": 0}, "on_each_pair's_order": {"agree": 3, "disagree": 0}}, "all methods": {"on_each_member's_sign": {"agree": 3, "disagree": 0}, "on_each_pair's_order": {"agree": 3, "disagree": 0}}, "HSE06-D3(BJ) against r²SCAN+rVV10": {"on_each_member's_sign": {"agree": 3, "disagree": 0}, "on_each_pair's_order": {"agree": 3, "disagree": 0}, "mean_difference": 0.07, "mean_absolute_difference_as_percent_of_the_mean_size": 7.1, "mean_absolute_difference_in_changes_between_members_as_percent_of_their_mean_size": 8.1}, "rev-vdW-DF2 against r²SCAN+rVV10": {"on_each_member's_sign": {"agree": 3, "disagree": 0}, "on_each_pair's_order": {"agree": 3, "disagree": 0}, "mean_difference": -0.06, "mean_absolute_difference_as_percent_of_the_mean_size": 6.1, "mean_absolute_difference_in_changes_between_members_as_percent_of_their_mean_size": 4.8}, "RPBE against r²SCAN+rVV10": {"on_each_member's_sign": {"agree": 3, "disagree": 0}, "on_each_pair's_order": {"agree": 3, "disagree": 0}, "mean_difference": 0.0667, "mean_absolute_difference_as_percent_of_the_mean_size": 6.7, "mean_absolute_difference_in_changes_between_members_as_percent_of_their_mean_size": 11.3}}}, {"quantity": "the largest rise on the whole way from the reactants to the products, any desorption included, in eV", "methods_and_checks": ["Plane-wave PAW DFT on slabs in VASP 6.6.1, with no zero-point terms. A learned potential proposed the structures, r²SCAN+rVV10 converged them, and any other method is a single point on those. Where 17 saddles from the same search were set against experiments, mostly for small molecules on silicon and metals, r²SCAN+rVV10's energy from the gas was off by 0.38 eV on average (70% of their mean size), and too low in 16. Against seven measured activation energies of eliminations from silanes, halodisilanes and germanes in the gas, r²SCAN+rVV10 with zero-point terms was off by 0.18 eV on average (8%), and missed our mark on the changes between like reactions (0.28 eV off, or about 100% of their mean size). On those molecules ωB97M-V (7%) and CCSD(T) (5%) met our marks. The highest step of one atom's removal didn't predict the measured activation energies of eight whole etches of Si and SiO₂, and missed our mark. Three of those, all by halogens or their atoms, had a stage for which no path to a stable product was found, and the other five were off by 0.8 eV on average (about 80%). These checks, and any counts of repeated searches, are from calculations in our DFT code, another code. The quickest 26 of 28 steps that were searched afresh in both codes had the same sort of outcome, though in one a search found only a part of the path. Their r²SCAN+rVV10 barriers and other energies differed by a mean 0.018 eV (under 2%), and by at most 0.05 eV but for two reaction energies (0.13 and 0.28 eV), whose searches probably found different products. The other 2 weren't compared. RPBE has no dispersion term, so can put a state that dispersion binds, as it does a large adsorbed molecule, far too high. The methods' agreement is therefore also counted without it. A value “on a cluster” is a hybrid's on the slab, corrected to the named method on a cluster that is cut from it, and so isn't independent of that hybrid's."], "members": [{"member": "HCl", "note": "Its own record lists a doubt. Its path starts with one bond already parted, for which no saddle was located. In its adsorbed state a proton is shared or has passed to a base.", "r²SCAN+rVV10": 0.74, "CCSD(T) on a cluster": 0.73, "HSE06-D3(BJ)": 0.78, "rev-vdW-DF2": 0.7, "RPBE": 0.76, "ωB97M-V on a cluster": 0.72}, {"member": "HF", "r²SCAN+rVV10": 0.87, "HSE06-D3(BJ)": 0.95, "rev-vdW-DF2": 0.8, "RPBE": 0.96}, {"member": "H₂O", "r²SCAN+rVV10": 1.36, "HSE06-D3(BJ)": 1.45, "rev-vdW-DF2": 1.29, "RPBE": 1.45}], "agreement": {"margin": 0.03, "all methods but CCSD(T) on a cluster and RPBE and ωB97M-V on a cluster": {"on_each_member's_sign": {"agree": 3, "disagree": 0}, "on_each_pair's_order": {"agree": 3, "disagree": 0}}, "all methods": {"on_each_member's_sign": {"agree": 3, "disagree": 0}, "on_each_pair's_order": {"agree": 3, "disagree": 0}}, "HSE06-D3(BJ) against r²SCAN+rVV10": {"on_each_member's_sign": {"agree": 3, "disagree": 0}, "on_each_pair's_order": {"agree": 3, "disagree": 0}, "mean_difference": 0.07, "mean_absolute_difference_as_percent_of_the_mean_size": 7.1, "mean_absolute_difference_in_changes_between_members_as_percent_of_their_mean_size": 8.1}, "rev-vdW-DF2 against r²SCAN+rVV10": {"on_each_member's_sign": {"agree": 3, "disagree": 0}, "on_each_pair's_order": {"agree": 3, "disagree": 0}, "mean_difference": -0.06, "mean_absolute_difference_as_percent_of_the_mean_size": 6.1, "mean_absolute_difference_in_changes_between_members_as_percent_of_their_mean_size": 4.8}, "RPBE against r²SCAN+rVV10": {"on_each_member's_sign": {"agree": 3, "disagree": 0}, "on_each_pair's_order": {"agree": 3, "disagree": 0}, "mean_difference": 0.0667, "mean_absolute_difference_as_percent_of_the_mean_size": 6.7, "mean_absolute_difference_in_changes_between_members_as_percent_of_their_mean_size": 11.3}}}, {"quantity": "the saddle's energy from the gas, in eV", "methods_and_checks": ["Plane-wave PAW DFT on slabs in VASP 6.6.1, with no zero-point terms. A learned potential proposed the structures, r²SCAN+rVV10 converged them, and any other method is a single point on those. Where 17 saddles from the same search were set against experiments, mostly for small molecules on silicon and metals, r²SCAN+rVV10's energy from the gas was off by 0.38 eV on average (70% of their mean size), and too low in 16. Against seven measured activation energies of eliminations from silanes, halodisilanes and germanes in the gas, r²SCAN+rVV10 with zero-point terms was off by 0.18 eV on average (8%), and missed our mark on the changes between like reactions (0.28 eV off, or about 100% of their mean size). On those molecules ωB97M-V (7%) and CCSD(T) (5%) met our marks. The highest step of one atom's removal didn't predict the measured activation energies of eight whole etches of Si and SiO₂, and missed our mark. Three of those, all by halogens or their atoms, had a stage for which no path to a stable product was found, and the other five were off by 0.8 eV on average (about 80%). These checks, and any counts of repeated searches, are from calculations in our DFT code, another code. The quickest 26 of 28 steps that were searched afresh in both codes had the same sort of outcome, though in one a search found only a part of the path. Their r²SCAN+rVV10 barriers and other energies differed by a mean 0.018 eV (under 2%), and by at most 0.05 eV but for two reaction energies (0.13 and 0.28 eV), whose searches probably found different products. The other 2 weren't compared. RPBE has no dispersion term, so can put a state that dispersion binds, as it does a large adsorbed molecule, far too high. The methods' agreement is therefore also counted without it. A value “on a cluster” is a hybrid's on the slab, corrected to the named method on a cluster that is cut from it, and so isn't independent of that hybrid's."], "members": [{"member": "HCl", "note": "Its own record lists a doubt. Its path starts with one bond already parted, for which no saddle was located. In its adsorbed state a proton is shared or has passed to a base.", "r²SCAN+rVV10": 0.1, "CCSD(T) on a cluster": 0.27, "HSE06-D3(BJ)": 0.14, "rev-vdW-DF2": 0.1, "RPBE": 0.52, "ωB97M-V on a cluster": 0.18}, {"member": "HF", "r²SCAN+rVV10": 0.17, "CCSD(T) on a cluster": 0.44, "HSE06-D3(BJ)": 0.29, "rev-vdW-DF2": 0.15, "RPBE": 0.52, "ωB97M-V on a cluster": 0.31}, {"member": "H₂O", "r²SCAN+rVV10": 0.58, "CCSD(T) on a cluster": 0.84, "HSE06-D3(BJ)": 0.69, "rev-vdW-DF2": 0.56, "RPBE": 1.04, "ωB97M-V on a cluster": 0.75}], "agreement": {"margin": 0.03, "all methods but CCSD(T) on a cluster and RPBE and ωB97M-V on a cluster": {"on_each_member's_sign": {"agree": 3, "disagree": 0}, "on_each_pair's_order": {"agree": 3, "disagree": 0}}, "all methods": {"on_each_member's_sign": {"agree": 3, "disagree": 0}, "on_each_pair's_order": {"agree": 2, "disagree": 0, "too_close_to_tell": 1}}, "HSE06-D3(BJ) against r²SCAN+rVV10": {"on_each_member's_sign": {"agree": 3, "disagree": 0}, "on_each_pair's_order": {"agree": 3, "disagree": 0}, "mean_difference": 0.09, "mean_absolute_difference_as_percent_of_the_mean_size": 31.8, "mean_absolute_difference_in_changes_between_members_as_percent_of_their_mean_size": 16.7}, "rev-vdW-DF2 against r²SCAN+rVV10": {"on_each_member's_sign": {"agree": 3, "disagree": 0}, "on_each_pair's_order": {"agree": 3, "disagree": 0}, "mean_difference": -0.0133, "mean_absolute_difference_as_percent_of_the_mean_size": 4.7, "mean_absolute_difference_in_changes_between_members_as_percent_of_their_mean_size": 4.2}, "CCSD(T) on a cluster against r²SCAN+rVV10": {"on_each_member's_sign": {"agree": 3, "disagree": 0}, "on_each_pair's_order": {"agree": 3, "disagree": 0}, "mean_difference": 0.233, "mean_absolute_difference_as_percent_of_the_mean_size": 82.4, "mean_absolute_difference_in_changes_between_members_as_percent_of_their_mean_size": 20.8}, "RPBE against r²SCAN+rVV10": {"on_each_member's_sign": {"agree": 3, "disagree": 0}, "on_each_pair's_order": {"agree": 2, "disagree": 0, "too_close_to_tell": 1}, "mean_difference": 0.41, "mean_absolute_difference_as_percent_of_the_mean_size": 144.7, "mean_absolute_difference_in_changes_between_members_as_percent_of_their_mean_size": 22.9}, "ωB97M-V on a cluster against r²SCAN+rVV10": {"on_each_member's_sign": {"agree": 3, "disagree": 0}, "on_each_pair's_order": {"agree": 3, "disagree": 0}, "mean_difference": 0.13, "mean_absolute_difference_as_percent_of_the_mean_size": 45.9, "mean_absolute_difference_in_changes_between_members_as_percent_of_their_mean_size": 18.8}}}, {"quantity": "the adsorption energy, in eV", "methods_and_checks": ["Plane-wave PAW DFT on slabs in VASP 6.6.1, with no zero-point terms. A learned potential proposed the structures, r²SCAN+rVV10 converged them, and any other method is a single point on those. Where 17 saddles from the same search were set against experiments, mostly for small molecules on silicon and metals, r²SCAN+rVV10's energy from the gas was off by 0.38 eV on average (70% of their mean size), and too low in 16. Against seven measured activation energies of eliminations from silanes, halodisilanes and germanes in the gas, r²SCAN+rVV10 with zero-point terms was off by 0.18 eV on average (8%), and missed our mark on the changes between like reactions (0.28 eV off, or about 100% of their mean size). On those molecules ωB97M-V (7%) and CCSD(T) (5%) met our marks. The highest step of one atom's removal didn't predict the measured activation energies of eight whole etches of Si and SiO₂, and missed our mark. Three of those, all by halogens or their atoms, had a stage for which no path to a stable product was found, and the other five were off by 0.8 eV on average (about 80%). These checks, and any counts of repeated searches, are from calculations in our DFT code, another code. The quickest 26 of 28 steps that were searched afresh in both codes had the same sort of outcome, though in one a search found only a part of the path. Their r²SCAN+rVV10 barriers and other energies differed by a mean 0.018 eV (under 2%), and by at most 0.05 eV but for two reaction energies (0.13 and 0.28 eV), whose searches probably found different products. The other 2 weren't compared. RPBE has no dispersion term, so can put a state that dispersion binds, as it does a large adsorbed molecule, far too high. The methods' agreement is therefore also counted without it. A value “on a cluster” is a hybrid's on the slab, corrected to the named method on a cluster that is cut from it, and so isn't independent of that hybrid's."], "members": [{"member": "HCl", "note": "Its own record lists a doubt. Its path starts with one bond already parted, for which no saddle was located. In its adsorbed state a proton is shared or has passed to a base.", "r²SCAN+rVV10": -0.64, "CCSD(T) on a cluster": -0.47, "HSE06-D3(BJ)": -0.63, "rev-vdW-DF2": -0.59, "RPBE": -0.24, "ωB97M-V on a cluster": -0.54}, {"member": "HF", "r²SCAN+rVV10": -0.7, "HSE06-D3(BJ)": -0.65, "rev-vdW-DF2": -0.65, "RPBE": -0.44}, {"member": "H₂O", "r²SCAN+rVV10": -0.78, "HSE06-D3(BJ)": -0.75, "rev-vdW-DF2": -0.73, "RPBE": -0.41}], "agreement": {"margin": 0.03, "all methods but CCSD(T) on a cluster and RPBE and ωB97M-V on a cluster": {"on_each_member's_sign": {"agree": 3, "disagree": 0}, "on_each_pair's_order": {"agree": 2, "disagree": 0, "too_close_to_tell": 1}}, "all methods": {"on_each_member's_sign": {"agree": 3, "disagree": 0}, "on_each_pair's_order": {"agree": 1, "disagree": 0, "too_close_to_tell": 2}}, "HSE06-D3(BJ) against r²SCAN+rVV10": {"on_each_member's_sign": {"agree": 3, "disagree": 0}, "on_each_pair's_order": {"agree": 2, "disagree": 0, "too_close_to_tell": 1}, "mean_difference": 0.03, "mean_absolute_difference_as_percent_of_the_mean_size": 4.2, "mean_absolute_difference_in_changes_between_members_as_percent_of_their_mean_size": 28.6}, "rev-vdW-DF2 against r²SCAN+rVV10": {"on_each_member's_sign": {"agree": 3, "disagree": 0}, "on_each_pair's_order": {"agree": 3, "disagree": 0}, "mean_difference": 0.05, "mean_absolute_difference_as_percent_of_the_mean_size": 7.1, "mean_absolute_difference_in_changes_between_members_as_percent_of_their_mean_size": 0.0}, "RPBE against r²SCAN+rVV10": {"on_each_member's_sign": {"agree": 3, "disagree": 0}, "on_each_pair's_order": {"agree": 2, "disagree": 0, "too_close_to_tell": 1}, "mean_difference": 0.343, "mean_absolute_difference_as_percent_of_the_mean_size": 48.6, "mean_absolute_difference_in_changes_between_members_as_percent_of_their_mean_size": 100.0}}}, {"quantity": "the reaction energy, in eV", "methods_and_checks": ["Plane-wave PAW DFT on slabs in VASP 6.6.1, with no zero-point terms. A learned potential proposed the structures, r²SCAN+rVV10 converged them, and any other method is a single point on those. Where 17 saddles from the same search were set against experiments, mostly for small molecules on silicon and metals, r²SCAN+rVV10's energy from the gas was off by 0.38 eV on average (70% of their mean size), and too low in 16. Against seven measured activation energies of eliminations from silanes, halodisilanes and germanes in the gas, r²SCAN+rVV10 with zero-point terms was off by 0.18 eV on average (8%), and missed our mark on the changes between like reactions (0.28 eV off, or about 100% of their mean size). On those molecules ωB97M-V (7%) and CCSD(T) (5%) met our marks. The highest step of one atom's removal didn't predict the measured activation energies of eight whole etches of Si and SiO₂, and missed our mark. Three of those, all by halogens or their atoms, had a stage for which no path to a stable product was found, and the other five were off by 0.8 eV on average (about 80%). These checks, and any counts of repeated searches, are from calculations in our DFT code, another code. The quickest 26 of 28 steps that were searched afresh in both codes had the same sort of outcome, though in one a search found only a part of the path. Their r²SCAN+rVV10 barriers and other energies differed by a mean 0.018 eV (under 2%), and by at most 0.05 eV but for two reaction energies (0.13 and 0.28 eV), whose searches probably found different products. The other 2 weren't compared. RPBE has no dispersion term, so can put a state that dispersion binds, as it does a large adsorbed molecule, far too high. The methods' agreement is therefore also counted without it. A value “on a cluster” is a hybrid's on the slab, corrected to the named method on a cluster that is cut from it, and so isn't independent of that hybrid's."], "members": [{"member": "HCl", "note": "Its own record lists a doubt. In its adsorbed state a proton is shared or has passed to a base.", "r²SCAN+rVV10": -0.09, "CCSD(T) on a cluster": 0.04, "HSE06-D3(BJ)": -0.02, "rev-vdW-DF2": -0.12, "RPBE": -0.48, "ωB97M-V on a cluster": 0.02}, {"member": "HF", "r²SCAN+rVV10": -0.6, "CCSD(T) on a cluster": -0.5, "HSE06-D3(BJ)": -0.45, "rev-vdW-DF2": -0.57, "RPBE": -0.94, "ωB97M-V on a cluster": -0.49}, {"member": "H₂O", "r²SCAN+rVV10": -0.09, "CCSD(T) on a cluster": 0.0, "HSE06-D3(BJ)": 0.03, "rev-vdW-DF2": -0.1, "RPBE": -0.43, "ωB97M-V on a cluster": 0.01}], "agreement": {"margin": 0.03, "all methods but CCSD(T) on a cluster and RPBE and ωB97M-V on a cluster": {"on_each_member's_sign": {"agree": 1, "disagree": 0, "too_close_to_tell": 2}, "on_each_pair's_order": {"agree": 2, "disagree": 0, "too_close_to_tell": 1}}, "all methods": {"on_each_member's_sign": {"agree": 1, "disagree": 1, "too_close_to_tell": 1}, "on_each_pair's_order": {"agree": 2, "disagree": 1}}, "HSE06-D3(BJ) against r²SCAN+rVV10": {"on_each_member's_sign": {"agree": 1, "disagree": 0, "too_close_to_tell": 2}, "on_each_pair's_order": {"agree": 2, "disagree": 0, "too_close_to_tell": 1}, "mean_difference": 0.113, "mean_absolute_difference_as_percent_of_the_mean_size": 43.6, "mean_absolute_difference_in_changes_between_members_as_percent_of_their_mean_size": 15.7}, "rev-vdW-DF2 against r²SCAN+rVV10": {"on_each_member's_sign": {"agree": 3, "disagree": 0}, "on_each_pair's_order": {"agree": 2, "disagree": 0, "too_close_to_tell": 1}, "mean_difference": -0.00333, "mean_absolute_difference_as_percent_of_the_mean_size": 9.0, "mean_absolute_difference_in_changes_between_members_as_percent_of_their_mean_size": 11.8}, "CCSD(T) on a cluster against r²SCAN+rVV10": {"on_each_member's_sign": {"agree": 1, "disagree": 1, "too_close_to_tell": 1}, "on_each_pair's_order": {"agree": 2, "disagree": 0, "too_close_to_tell": 1}, "mean_difference": 0.107, "mean_absolute_difference_as_percent_of_the_mean_size": 41.0, "mean_absolute_difference_in_changes_between_members_as_percent_of_their_mean_size": 7.8}, "RPBE against r²SCAN+rVV10": {"on_each_member's_sign": {"agree": 3, "disagree": 0}, "on_each_pair's_order": {"agree": 2, "disagree": 0, "too_close_to_tell": 1}, "mean_difference": -0.357, "mean_absolute_difference_as_percent_of_the_mean_size": 137.2, "mean_absolute_difference_in_changes_between_members_as_percent_of_their_mean_size": 9.8}, "ωB97M-V on a cluster against r²SCAN+rVV10": {"on_each_member's_sign": {"agree": 1, "disagree": 0, "too_close_to_tell": 2}, "on_each_pair's_order": {"agree": 2, "disagree": 0, "too_close_to_tell": 1}, "mean_difference": 0.107, "mean_absolute_difference_as_percent_of_the_mean_size": 41.0, "mean_absolute_difference_in_changes_between_members_as_percent_of_their_mean_size": 2.0}}}]}